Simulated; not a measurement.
{"step": "Al(acac)(CH3)* → Al(CH3)* + acac*", "abbreviations": {"acac": "acetylacetonate, C5H7O2"}, "face": "Mo(111)", "about": "Part of a network of reactions for the thermal atomic layer deposition of Mo on itself. The slab was cut from the crystal at rev-vdW-DF2's lattice (a = 3.149 Å), and is 9.7 Å thick, with its lowest 50% of atoms held. In rev-vdW-DF2 its surface energy is 8% above that of the lowest face that was tried, (110). In rev-vdW-DF2's tests of this slab with Cl, CO and an adatom, a finer k-mesh than the energies' moved an energy of adsorption by up to 0.03 eV (1.5%), a wider cell (where the site was the same) by 0.010 eV (0.6%), and more held layers by 0.06 eV (3.7%), where the percentages are of those energies' mean size.", "method": "Plane-wave PAW DFT in our DFT code. rev-vdW-DF2 made the structures and vibrations, from starts that learned potentials proposed, and r²SCAN+rVV10, optB88-vdW and RPBE are single points on those structures. optB88-vdW is close kin to rev-vdW-DF2, so their agreement shows little, and RPBE has no dispersion, so it binds large fragments too weakly. A star marks what is adsorbed. Each fragment is alone in its cell on a clean face, where a film that grows is crowded and rough. Energies are electronic, with no zero-point energy unless they say so. The slab is Mo84, with its lowest 42 atoms held, in a cell of 1.20 nm² by 27.5 Å, with a dipole correction. Its k-mesh is 2×2 shifted for structures and 3×3 shifted for energies, which are extrapolated from a Gaussian smearing of 0.2 eV. Each energy had a search for lower electronic states. rev-vdW-DF2's also tested for a magnet, and the other methods have spin only where it found one. Wavenumbers are with the slab held still, so by the reduced mass the stretch of a bond to one of its atoms is too low, by up to about half where that atom is much the lighter. Reactants and products are each at their lowest found, and apart, from runs that aren't among those timed here. Atoms count as bonded within 1.22 times the sum of their covalent radii plus 0.1 Å, and hollows of different stacking aren't told apart.", "search": "The learned potential PET-MAD began 64 scans, and refined the lowest. Another learned potential climbed from 32 copies of the lowest tops. DFT tried 3 of the lowest paths, and a lower one may exist. Moves between sites and conformers are taken to be faster than the step. One calculator jumped between all these structures, which is the likely cause of any warning on its trajectory's energy.", "known_errors": ["Against 15 barriers of small molecules on Ru, Rh, Ir and NiAl, derived from measurements (three are those of functionals that match molecular beams, one of them RPBE), the mean absolute error was 0.41 eV (46% of the mean size) in rev-vdW-DF2, 0.50 (55%) in r²SCAN+rVV10, 0.35 (39%) in optB88-vdW and 0.16 (18%) in RPBE. On average rev-vdW-DF2 put the 7 from the gas 0.56 eV (77%) too low, the 5 splittings on the surface 0.29 eV (31%) too low and the 3 recombinations 0.28 eV (22%) too high. In rev-vdW-DF2, 29 differences between them of over 0.2 eV (0.87 on average) were 58% off, and 86% had the right sign. So rev-vdW-DF2 missed our pass mark (0.2 eV and 25%, with differences under 50% off and 85% right in sign). RPBE met it. Trends between faces are barely tested. No measured case had a halogen, a precursor or a large ligand, or was on Mo or a silicide.", "In all 26 whole reactions that were checked against tabulated enthalpies (of metal halides, carbonyls and RuO₄), all four methods put the way from the gaseous precursor to the film too far uphill, by a mean 1.6 to 1.9 eV a molecule (47% to 57% of the mean size). Their spread doesn't show this error, and how it's shared among the steps is unknown.", "A random 162 steps were searched again on PET-MAD alone, about three times as hard and from another seed. In rev-vdW-DF2 its top was over 0.1 eV lower (about 14% of a typical barrier) in 24, and that much higher in 11. Only 10 of the lower ones were converged saddles that lead to the products, and those were at most 0.5 eV lower.", "As a test of the program alone, VASP made r²SCAN+rVV10 single points on the same structures for 1099 steps of smaller fragments without spin. Its barriers differed from our DFT code's by a mean 0.004 eV (0.6% of their mean size), and by at most 0.03."], "outcome": "The top is a saddle that was converged on DFT's forces, with a negative curvature along its mode. DFT relaxations from its two sides gave the structures before and after it. Those could stop at 0.05 eV/Å, so either may be a shelf and no true minimum.", "top_above_the_reactants_eV": {"r²SCAN+rVV10": 1.86, "optB88-vdW": 1.52, "RPBE": 1.47}, "reaction_energy_eV": {"rev-vdW-DF2": 0.24, "r²SCAN+rVV10": 0.22, "optB88-vdW": 0.28, "RPBE": 0.21, "range": "0.07 eV, 29% of their mean size (0.06 eV without RPBE)", "signs": "agree"}, "rates": {"about": "By transition-state theory, at kT/h over the highest in free energy of the top and the two sides, with no tunnelling, diffusion or count of equivalent paths. Where two fragments meet, a constant is per site, and is to be multiplied by both coverages. The adsorbate's atoms vibrate harmonically on a rigid slab, with imaginary modes and those under 50 cm⁻¹ raised to that, which understates the entropy of what is loosely bound.", "°C": [200, 300, 400], "forward": {"rev-vdW-DF2_zero_point_change_to_the_top_eV": -0.06, "rev-vdW-DF2_prefactor_over_the_top_at_300_°C_per_s": "1.7e+14", "log10_rate_constant_per_s": {"rev-vdW-DF2": [-2.7, 0.4, 2.5], "r²SCAN+rVV10": [-5.1, -1.7, 0.8], "optB88-vdW": [-1.5, 1.3, 3.3], "RPBE": [-0.9, 1.8, 3.7], "range": [4.2, 3.5, 2.9], "range_without_RPBE": [3.6, 3.0, 2.5]}}, "backward": {"rev-vdW-DF2_zero_point_change_to_the_top_eV": -0.02, "rev-vdW-DF2_prefactor_over_the_top_at_300_°C_per_s": "6.0e+13", "log10_rate_constant_per_s": {"rev-vdW-DF2": [-1.0, 1.6, 3.5], "r²SCAN+rVV10": [-3.6, -0.5, 1.6], "optB88-vdW": [0.6, 2.9, 4.6], "RPBE": [0.5, 2.9, 4.5], "range": [4.2, 3.4, 3.0], "range_without_RPBE": [4.2, 3.4, 3.0]}}}, "in_rev-vdW-DF2": {"apart": {"Al(acac)(CH3)*": "Al to 6 Mo; C to 1 Mo (×2); C to 2 Mo (×2); O to 1 Mo (×2)", "Al(CH3)*": "Al to 7 Mo; C to 1 Mo", "acac*": "C to 2 Mo (×2); O to 2 Mo (×2); C to 1 Mo"}, "along_the_path": {"before": {"eV_against_the_top_on_the_structures_mesh": -1.25, "parting_Al1–O19_Å": 1.86, "bonded": "Al to 3 Mo; C to 2 Mo (×2); O to 1 Mo (×2); C to 1 Mo"}, "top": {"eV_against_the_top_on_the_structures_mesh": 0.0, "parting_Al1–O19_Å": 3.17, "bonded": "Al to 3 Mo; C to 2 Mo (×2); O to 2 Mo; C to 1 Mo; O to 1 Mo"}, "after": {"eV_against_the_top_on_the_structures_mesh": -0.97, "parting_Al1–O19_Å": 5.36, "bonded": "Al to 7 Mo; C to 2 Mo (×2); O to 2 Mo; C to 1 Mo; O to 1 Mo"}}, "at_the_top": {"bonds_to_the_slab_Å": {"Al1–Mo(s)": [2.55, 2.85, 3.01], "C10–Mo(s)": [2.51, 2.62], "O11–Mo(s)": [2.1, 2.18], "C12–Mo(s)": [2.23], "C14–Mo(s)": [2.46, 2.63], "O19–Mo(s)": [1.97]}, "own_bonds_Å": {"Al1–C2": 1.97, "C6–C10": 1.52, "C10–O11": 1.37, "C10–C12": 1.43, "C12–C14": 1.46, "C14–C15": 1.53, "C14–O19": 1.4}, "bader_charge_e": -1.21, "bader_charges_e": {"Al1": 1.14, "C2": -0.73, "C6": 0.04, "C10": 0.43, "O11": -1.16, "C12": -0.2, "C14": 0.32, "C15": 0.02, "O19": -1.08}, "work_function_eV": {"clean": 4.27, "with_it": 3.92}, "d_band_centre_of_the_bonded_atoms_when_clean_eV": -0.14, "largest_move_of_a_slab_atom_Å": 0.17, "wavenumbers_cm-1": "45i 10i 66 83 98 104 114 123 151 165 195 203 224 259 277 287 317 342 389 434 508 559 603 608 611 627 732 790 839 934 979 996 1001 1039 1127 1154 1177 1282 1325 1342 1379 1389 1392 1395 1402 1415 1427 2821 2828 2910 2931 2936 2991 3005 3008 3014 3031", "structure_Å": "Al1 0.00 0.00 1.80; C2 0.02 0.07 3.77; H3 0.71 0.87 4.09; H4 -0.98 0.28 4.18; H5 0.37 -0.88 4.19; C6 4.56 -2.92 2.67; H7 5.64 -2.81 2.83; H8 4.05 -3.00 3.65; H9 4.39 -3.90 2.17; C10 3.97 -1.79 1.86; O11 2.76 -2.14 1.33; C12 4.45 -0.48 2.19; H13 5.33 -0.55 2.85; C14 4.18 0.90 1.77; C15 5.02 1.92 2.53; H16 4.90 2.92 2.08; H17 6.09 1.65 2.54; H18 4.66 2.02 3.58; O19 2.86 1.36 1.68; Mo(s) 0.24 0.33 -0.71; Mo(s) 1.08 -2.00 0.07; Mo(s) -2.26 0.84 0.00; Mo(s) 3.63 -2.55 -0.62; Mo(s) 5.31 -0.55 0.13; Mo(s) 4.49 1.75 -0.70; Mo(s) 1.97 2.15 0.11"}}, "run_times": ["a search for a fragment's poses with the learned potential PET-MAD (103 atoms): 902 s on 16 vCPUs (AMD EPYC).", "a search for a step's saddles with the learned potential PET-MAD (103 atoms): 5,048 s on 16 vCPUs (Intel Xeon).", "rev-vdW-DF2 search for a saddle and its ends in our DFT code, with the learned potential PET-MAD choosing the steps, 2 runs (103 atoms): 1,266 to 13,312 s each on 16 vCPUs (Intel Xeon).", "rev-vdW-DF2 relaxation of a slab in our DFT code (84 atoms): 71 s on 16 vCPUs (Intel Xeon).", "rev-vdW-DF2 single point on a slab in our DFT code, with a search for lower electronic states, 3 runs (84 to 103 atoms): 73 to 669 s each on 16 vCPUs (AMD EPYC, Intel Xeon).", "r²SCAN+rVV10 single point on a slab in our DFT code, with a search for lower electronic states, 2 runs (84 to 103 atoms): 220 to 316 s each on 16 vCPUs (AMD EPYC).", "optB88-vdW single point on a slab in our DFT code, with a search for lower electronic states, 2 runs (84 to 103 atoms): 70 to 192 s each on 16 vCPUs (AMD EPYC, Intel Xeon).", "RPBE single point on a slab in our DFT code, with a search for lower electronic states, 2 runs (84 to 103 atoms): 80 to 129 s each on 16 vCPUs (AMD EPYC).", "searches for saddles and their ends with a learned potential, and not DFT (103 atoms): 38 s on one shared H100.", "rev-vdW-DF2 relaxation of a held top in our DFT code, with the learned potential PET-MAD choosing the steps (103 atoms): 244 s on 16 vCPUs (Intel Xeon).", "rev-vdW-DF2 force constants of an adsorbate by finite differences in our DFT code, 4 runs (103 atoms): 1,081 to 2,085 s each on 16 vCPUs (AMD EPYC, Intel Xeon)."]}